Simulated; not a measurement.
{"formula": "Eu2BN2I", "space_group": "P2_1/m", "property": "dielectric response", "method": {"name": "r²SCAN finite displacements for the vibrations and the Born charges, by forces and Berry phases, and HSE06 perturbation theory for the electronic permittivity, at 0 K, in its magnetic order", "program": "dft", "known_error": "In our tests of this method on magnetic insulators in which HSE06 gave a value, most of them with a U, the electronic permittivity was typically 5% from the measured one (12 crystals, whose mean errors reached 10%), and the static one typically 7% (15, many measured at room temperature, whose mean errors reached 21%)."}, "notes": ["Perturbation theory here doesn't take r²SCAN with spin, so the electronic permittivity is HSE06's, on the same structure. In our tests HSE06's electronic permittivity was 5% below the measured one in MnO, but 20 and 51% above it in two compounds of Eu.", "The indices and the reflectance, at normal incidence, hold well below the gap and above the vibrations, and the polarisability is by Clausius and Mossotti's relation. A single permittivity is a mean over directions, and the single index and the reflectance follow from the mean electronic permittivity. The principal indices are listed lowest first, and the birefringence is their spread.", "Tensors have x along a and y in the plane of a and b, and a Born tensor is that of the atom at its site's listed position, with a row for each direction of the field. An element's sites are numbered in the structure's order.", "The listed frequencies are harmonic, at Γ and transverse, with each degenerate set given once. Stability away from Γ wasn't calculated.", "The remaining notes are on the crystal's structure and ground state.", "r²SCAN can make the volume of a compound of divalent Eu 5% too small.", "r²SCAN puts europium's filled 4f states too high, so the real gap may be much wider than r²SCAN's.", "The ground state's two gaps alone don't show whether spin–orbit coupling has inverted the bands.", "With spin–orbit coupling a gap in r²SCAN is usually too narrow, unless the bands are inverted, so it needn't be nearer the real one than the gap without.", "r²SCAN can choose the wrong magnetic order, or give one to a crystal that really has none."], "caution": "Some of these results are doubtful; see the notes after them.", "structure": {"cell": {"a": 10.22, "b": 4.117, "c": 13.045, "beta": 91.71}, "sites": [["Eu", "2e", 0.0782, 0.25, 0.4029], ["Eu", "2e", 0.1953, 0.25, 0.8858], ["Eu", "2e", 0.6015, 0.25, 0.3258], ["Eu", "2e", 0.6551, 0.25, 0.8659], ["B", "2e", 0.1619, 0.25, 0.648], ["B", "2e", 0.5801, 0.25, 0.102], ["N", "2e", 0.0524, 0.25, 0.5892], ["N", "2e", 0.2712, 0.25, 0.7081], ["N", "2e", 0.4743, 0.25, 0.1604], ["N", "2e", 0.6927, 0.25, 0.0516], ["I", "2e", 0.076, 0.25, 0.1417], ["I", "2e", 0.6527, 0.25, 0.5951]], "relaxed_in": "r²SCAN", "starting_structure": "a calculated one from the Materials Project"}, "values": {"static_permittivity": 8.55, "electronic_permittivity": 4.29, "ionic_permittivity": 4.27, "refractive_index": 2.07, "principal_refractive_indices": [2.054, 2.062, 2.094], "birefringence": 0.04, "reflectance_below_the_gap": 0.122, "electronic_polarisability_Å3_per_formula_unit": 17.1, "static_permittivity_tensor": [[7.69, 0, 0.58], [0, 9.08, 0], [0.58, 0, 8.89]], "electronic_permittivity_tensor": [[4.36, 0, 0.05], [0, 4.22, 0], [0.05, 0, 4.28]], "born_charges_e": [{"site": "Eu1", "mean": 2.44, "tensor": [[2.06, 0, -0.09], [0, 2.75, 0], [-0.12, 0, 2.5]]}, {"site": "Eu2", "mean": 2.39, "tensor": [[2.13, 0, 0.19], [0, 2.62, 0], [-0.09, 0, 2.42]]}, {"site": "Eu3", "mean": 2.41, "tensor": [[2.18, 0, 0.08], [0, 2.62, 0], [0.23, 0, 2.43]]}, {"site": "Eu4", "mean": 2.38, "tensor": [[2.07, 0, 0.23], [0, 2.67, 0], [0.25, 0, 2.42]]}, {"site": "B1", "mean": 1.25, "tensor": [[2.63, 0, 1.94], [0, -0.25, 0], [2.16, 0, 1.36]]}, {"site": "B2", "mean": 1.09, "tensor": [[2.4, 0, -1.51], [0, -0.12, 0], [-1.57, 0, 0.99]]}, {"site": "N1", "mean": -2.46, "tensor": [[-2.74, 0, -0.84], [0, -2.03, 0], [-0.91, 0, -2.62]]}, {"site": "N2", "mean": -2.39, "tensor": [[-2.78, 0, -0.82], [0, -1.92, 0], [-0.83, 0, -2.47]]}, {"site": "N3", "mean": -2.29, "tensor": [[-2.73, 0, 0.43], [0, -2.02, 0], [0.38, 0, -2.12]]}, {"site": "N4", "mean": -2.3, "tensor": [[-2.53, 0, 0.44], [0, -1.89, 0], [0.59, 0, -2.46]]}, {"site": "I1", "mean": -1.25, "tensor": [[-1.34, 0, -0.01], [0, -1.2, 0], [-0.05, 0, -1.19]]}, {"site": "I2", "mean": -1.27, "tensor": [[-1.35, 0, -0.05], [0, -1.22, 0], [-0.04, 0, -1.25]]}], "infrared_active_frequencies_cm-1": [30, 36, 44, 52, 58, 62, 67, 68, 71, 73, 79, 88, 91, 109, 123, 223, 234, 265, 272, 285, 299, 300, 302, 331, 360, 570, 571, 577, 587, 1031, 1040, 1706, 1724], "permittivity_that_each_adds": [0.0, 0.01, 0.13, 0.02, 0.72, 0.5, 0.03, 0.08, 0.0, 0.11, 0.11, 0.08, 0.29, 0.01, 0.0, 0.21, 0.45, 0.42, 0.35, 0.31, 0.01, 0.2, 0.02, 0.0, 0.01, 0.02, 0.03, 0.03, 0.03, 0.0, 0.0, 0.06, 0.04], "other_optical_frequencies_cm-1": [27, 36, 40, 52, 53, 54, 58, 61, 66, 71, 72, 84, 86, 87, 96, 101, 110, 134, 205, 241, 269, 272, 275, 300, 300, 310, 321, 341, 569, 570, 577, 586, 1030, 1042, 1696, 1729], "highest_polar_longitudinal_frequency_cm-1": 1757}, "ground_state": {"method": "r²SCAN", "program": "dft", "energy_above_hull_meV_per_atom": 0, "magnetic_order": "ferromagnetic"}, "notes_on_the_results": {"notes": ["Of the 4.27 that the ions add to the mean permittivity, 0.72 comes from the vibration at 58 cm⁻¹ (kinetic energy 72% I and 26% Eu), 0.50 from that at 62 cm⁻¹ (72% I and 26% Eu) and 0.45 from that at 234 cm⁻¹ (65% N, 24% B and 11% Eu). The lowest vibration that adds 0.1 or more is at 44 cm⁻¹ (66% Eu and 28% I), and adds 0.13. The polar vibrations' mean frequency, weighted by what each adds and taken over inverse squares, is 88 cm⁻¹.", "The lowest optical vibration's kinetic energy is 75% Eu and 18% I, and the highest one's 72% B and 28% N.", "Spin–orbit coupling more than halves the gap in r²SCAN, so these values, which leave it out, may be far off.", "Where the gap without exact exchange is narrow or closed, as it is here, HSE06's electronic permittivity can be far off.", "The structure's symmetry forbids piezoelectricity.", "For comparison, the crystal was relaxed again and calculated wholly in PBEsol, with a U of 8.8 eV on Eu. Its volume there is 0.5% smaller. Its gap on the k-mesh is then 2.28 eV. That gives a mean electronic permittivity of 4.53 and a static one of 8.99, with the lowest vibration at 27 cm⁻¹. That relaxation, and any run in PBEsol with phonons or Berry phases, count in this record's times, but not in its values."]}, "run_times": {"this_property": ["r²SCAN finite-difference Γ-point phonons with their ground state (24 atoms, 84 k-points, spin-polarised): 71 min on 16 vCPUs (Intel Xeon).", "r²SCAN single point with Berry-phase polarisation, 49 runs (24 atoms, 108 k-points, spin-polarised): 78 s to 4.7 min each on 16 vCPUs (Intel Xeon), summing to 2.1 h.", "HSE06 single point (24 atoms, 16 k-points, spin-polarised): 2.9 min on 16 vCPUs (Intel Xeon).", "HSE06 DFPT permittivity and Born charges with their ground state (24 atoms, 16 k-points, further k-points of its own for the field's response, spin-polarised): 40 min on 32 vCPUs (Intel Xeon).", "PBEsol+U single point (24 atoms, 20 k-points, spin-polarised): 35 s on 4 vCPUs (Intel Xeon).", "PBEsol+U single point (24 atoms, 84 k-points, spin-polarised): 63 s on 16 vCPUs (Intel Xeon).", "PBEsol+U relaxation (24 atoms, 20 k-points, spin-polarised, 5 steps): 25 s on 16 vCPUs (Intel Xeon).", "PBEsol+U single point with band energies, 3 runs (24 atoms, 84 k-points, spin-polarised): from 63 s (bands at 27 k-points) to 90 s (bands at 66 k-points) on 16 vCPUs (Intel Xeon), summing to 3.9 min.", "PBEsol+U DFPT Γ-point phonons, permittivity and Born charges with their ground state (24 atoms, 30 k-points, further k-points of its own for the field's response, spin-polarised): 14 min on 16 vCPUs (Intel Xeon).", "Together these used 80 vCPU-hours."]}}